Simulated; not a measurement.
{"formula": "Cu3Au2", "space_group": "C2/m", "property": "relaxed structure and formation energy", "method": {"name": "r²SCAN", "program": "our DFT code", "known_error": "On alloys and other crystals with few anions or none in our tests, it missed measured formation enthalpies by 0.05 eV per atom and volumes by 1.5% on average. Its competing phases and elements may have used any of our builds. Put on one zero, their energies agreed within 0.13 meV per atom in nine of ten, but about one magnetic run in fifty ended in another state."}, "notes": ["A learned potential took the relaxation's first steps, and DFT finished it. No distortion of lower symmetry was looked for, except any that an order of spins or orbitals brings, so the crystal may be unstable against one.", "The values with spin–orbit coupling rest on a further run, with no atom moved. All the others leave it out. In our tests on six compounds, our DFT code and VASP differed by 0.01 eV per atom on average in the coupling's effect on the formation energy.", "The hull is built from a list of measured and predicted phases of these elements, in the same method. Most of those were relaxed by a learned potential and then loosely by DFT, which in a few left the potential's cell as it was.", "In our tests the cohesive energies of 22 transition metals missed by 0.4 eV per atom on average, and a compound carries its elements' errors in proportion.", "The states at the Fermi level are averaged over about 0.1 eV.", "A label such as Cu1 counts that element's sites, in the structure's order.", "The formation energy is relative to fcc Cu and fcc Au."], "structure": {"cell": {"a": 8.503, "b": 3.797, "c": 6.021, "beta": 133.78}, "sites": [["Cu", "2a", 0, 0, 0], ["Cu", "4i", 0.1984, 0, 0.5944], ["Au", "4i", 0.412, 0, 0.2022]], "relaxed_in": "r²SCAN", "before_relaxation": {"source": "a calculated one from the Alexandria database", "space_group": "C2/m", "cell": {"a": 8.684, "b": 3.838, "c": 6.125, "beta": 134.42}, "sites": [["Cu", "2a", 0, 0, 0], ["Cu", "4i", 0.2, 0, 0.5964], ["Au", "4i", 0.4122, 0, 0.2026]]}}, "values": {"formation_energy_eV_per_atom": -0.031, "energy_above_hull_meV_per_atom": 18, "cohesive_energy_eV_per_atom": 3.74, "band_gap_eV": 0.0, "states_at_fermi_level_per_eV_per_atom": 0.27, "unenhanced_sommerfeld_coefficient_mJ_per_K2_per_mol_of_atoms": 0.64, "density_g_per_cm3": 13.83, "volume_Å3_per_atom": 14.04, "magnetic_order": "none", "formation_energy_with_spin_orbit_eV_per_atom": -0.044, "band_gap_with_spin_orbit_eV": 0.0, "states_at_fermi_level_with_spin_orbit_per_eV_per_atom": 0.28, "dimensions_of_bonding": 3, "is_polar": false, "nearest_neighbours_Å": {"Cu–Au": 2.62}, "neighbours": {"Cu1": "6 Au (4 at 2.63 and 2 at 2.80 Å) and 6 Cu (2 at 2.70 and 4 at 2.73 Å) [cuboctahedron]", "Cu2": "6 Au at 2.62 to 2.75 Å and 6 Cu at 2.66 to 2.73 Å [cuboctahedron]", "Au": "9 Cu at 2.62 to 2.80 Å and 3 Au (1 at 2.77 and 2 at 2.80 Å) [cuboctahedron]"}, "lowest_mixture_of_other_formulas": [{"formula": "CuAu", "space_group": "P4/mmm", "share_of_atoms": 0.6, "formation_energy_eV_per_atom": -0.055, "structure_is_from": "the Materials Project"}, {"formula": "Cu3Au", "space_group": "Pm-3m", "share_of_atoms": 0.4, "formation_energy_eV_per_atom": -0.041, "structure_is_from": "the Materials Project"}], "energy_above_that_mixture_meV_per_atom": 18}, "notes_on_the_results": {"notes": ["Another structure of this formula, one from OQMD in space group P4/m, lies 9 meV per atom below the crystal. That structure has a formation energy of −0.040 eV per atom and 13.9 Å³ per atom, and is listed with 10 atoms in its primitive cell. On its own mesh of k-points, that structure's gap is zero in r²SCAN.", "No lower state came from starting with parallel spins."]}, "run_times": {"relaxation_and_ground_state": ["The learned potential PET-MAD, first guess at the structure, which DFT may not use (5 atoms): 10 s on 4 vCPUs (Intel Xeon).", "Our DFT code, r²SCAN single point, 5 runs (5 atoms): from 9 s (144 k-points, spin-polarised) to 23 s (1,296 k-points) on 4 vCPUs, summing to 74 s.", "Our DFT code, r²SCAN relaxation, 2 runs (5 atoms): 11 s (560 k-points, 6 steps) and 17 s (1,296 k-points, 7 steps) on 16 vCPUs (AMD EPYC).", "Our DFT code, r²SCAN single point with band energies (5 atoms, 672 k-points, bands at 807 k-points): 11 s on 16 vCPUs (AMD EPYC).", "Our DFT code, r²SCAN single point with density of states (5 atoms, 300 k-points, 2,400-point k-mesh for the density of states): 9 s on 16 vCPUs (AMD EPYC).", "Our DFT code, r²SCAN+SOC single point with density of states (5 atoms, 300 k-points, 2,400-point k-mesh for the density of states): 29 s on 16 vCPUs (AMD EPYC).", "Together these used 26 vCPU-minutes."]}}